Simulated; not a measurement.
{"formula": "TbInO3", "space_group": "P6_3cm", "property": "a lanthanide's 4f levels, the gap with them, and whether a valence holds", "method": {"name": "r²SCAN+U on the 4f shell, starting from the crystal as relaxed in r²SCAN", "program": "our DFT code", "settings": {"U": 5, "valence": 3}, "run_in": "r²SCAN+U, with Tb³⁺ and U = 5 eV", "in_general": "The crystal is recalculated, unmoved, with U on the 4f electrons, their spins usually parallel, without spin–orbit coupling or multiplets. Gaps are mostly too narrow: at U = 5 eV, EuO gets 0.3 eV in its measured cell, against 0.9 measured (Steeneken, arXiv:1203.6771), and less if relaxed without U. Trivalent ions' 4f levels lie too low against anions' states (empty ones by 1.5–2.5 eV in four oxides), widening Ce³⁺'s gaps. Our DFT code or VASP gives the states and their weights on the 4f shell, and our own scripts steer the shell to its valence and read the levels from those weights.", "caveats": ["This method tends to put a trivalent ion's 4f levels too low against an anion's states. At U = 5 eV, measured gaps put that error at 1.5 to 2.5 eV for the empty levels of four oxides. Filled levels seem at least as far off, and the error may be different beside other anions. The filled level here may really lie above the anion's states.", "The U of 5 eV was chosen here among published values, partly by the measured gaps of the lanthanides' sesquioxides, which may have included this crystal.", "Our PAW files hold the 4f electrons of Tb in the core, as those of a trivalent ion, so its 4f moments and levels are left out unless a method treats that shell by name."]}, "notes": ["Which orbitals are filled was chosen by a search in PBEsol+U, which doesn't prove that no filling is lower."], "values": {"band_gap_with_the_4f_electrons_by_r²SCAN+U_in_eV": 2.45, "position_of_the_highest_filled_4f_level_by_r²SCAN+U_in_eV": -0.1, "position_of_the_lowest_empty_4f_level_by_r²SCAN+U_in_eV": 6.0, "whether_the_4f_shell_keeps_its_valence_in_r²SCAN+U": true}, "structure": {"cell": {"a": 6.312, "c": 12.279}, "sites": [["Tb", "2a", 0, 0, 0], ["Tb", "4b", "1/3", "2/3", 0.0374], ["In", "6c", 0.3335, 0, 0.2712], ["O", "2a", 0, 0, 0.3027], ["O", "4b", "1/3", "2/3", 0.2429], ["O", "6c", 0.3053, 0, 0.1004], ["O", "6c", 0.3626, 0, 0.4402]], "relaxed_in": "r²SCAN", "starting_structure": "a measured one from the Crystallography Open Database"}, "notes_on_the_results": {"notes": ["4f levels: our DFT code calculated the crystal again in r²SCAN+U, with U − J = 5 eV on Tb's 4f electrons, which are in the valence, without spin–orbit coupling and without moving an atom. It started Tb as Tb³⁺, 4f⁸, with all 4f spins parallel.", "The shell keeps that count. Its empty orbitals take 0.06 electrons more, by mixing with the neighbours' states.", "The highest filled 4f level is centred 0.1 eV below the top of the filled states that are less than half 4f, and the lowest empty one 6.0 eV above that top. The top of the valence band mixes 4f with other states, so the level from which these heights are measured can jump by over 1 eV between like crystals, whose heights shouldn't be compared. This method tends to put a trivalent ion's 4f levels too low against an anion's states. At U = 5 eV, measured gaps put that error at 1.5 to 2.5 eV for the empty levels of four oxides. Filled levels seem at least as far off, and the error may be different beside other anions. The filled level here may really lie above the anion's states.", "Band gap with the 4f electrons: 2.45 eV, from states that are 68% 4f to states that are 0% 4f.", "The spin moment on Tb is 5.93 μB, and the net spin moment 6.00 μB per formula unit. By Hund's rules the free ion has an orbital moment too, which is left out here, and which adds to the spin, for J = 6 and gJ = 9.00 μB."]}, "run_times": {"this_calculation": ["Our DFT code, r²SCAN+U ground state and band edges, after a search of 4f occupations in PBEsol+U (30 atoms, 32 k-points, spin-polarised): 3.0 min on 32 vCPUs (AMD EPYC)."]}}